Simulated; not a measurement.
{"formula": "Zr4PdGe", "space_group": "P4/mcc", "property": "magnetic moments under pressure", "method": {"name": "r²SCAN, from cells of slightly less and more volume with the shape and atoms relaxed, at 0 K", "program": "dft", "known_error": "In our tests of r²SCAN on three strongly magnetic metals, the net moment's fall with pressure was within 12% of the measured one in two of them, but three times too small in YFe₂, and in 29 crystals whose d ln m/d ln V was 1 or more, another meta-GGA found no magnetic order in half, and typically differed by a factor of two in the rest."}, "caution": "The crystal's structure or ground state is in some doubt; see the notes after the results.", "values": {"log_moment_slope_with_log_volume": 1.77, "hydrostatic_bulk_modulus_GPa": 127}, "structure": {"cell": {"a": 6.68, "c": 5.428}, "sites": [["Zr", "8m", 0.1576, 0.3439, 0], ["Pd", "2a", 0, 0, 0.25], ["Ge", "2c", 0.5, 0.5, 0.25]], "relaxed_in": "r²SCAN", "starting_structure": "a calculated one from the Alexandria database"}, "ground_state": {"method": "r²SCAN", "program": "dft", "energy_above_hull_meV_per_atom": 37, "magnetic_order": "antiferromagnetic", "kind_of_order_is_decided_in_this_method": false}, "notes_on_the_results": {"notes": ["With 2% less and more volume (steps of 0.02 in ln V), and the shape and atoms relaxed, in the same magnetic order, the pressure changes by +2.63 and −2.44 GPa, which is a bulk modulus of 127 GPa. Each 1% of volume changes a by 0.32% and c by 0.36%.", "The integral of the spin density's size, which is 0.18 μB per atom, changes by −3.62% when squeezed and by +3.47% when stretched, so d ln m/d ln V is 1.77.", "The remaining notes are on the crystal's structure and ground state.", "The magnetic order is undecided, since the lowest states are too close to rank with confidence. DFT often gives a metal weak moments that the real one lacks, so this one's may not be real."]}, "run_times": {"this_property": ["r²SCAN relaxation in a fixed cell, 5 runs (24 atoms, 180 k-points, spin-polarised): from 66 s (1 step) to 1.8 min (3 steps) on 16 vCPUs (Intel Xeon), summing to 7.8 min."]}}